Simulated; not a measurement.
{"formula": "AcScGa2O6", "space_group": "R-3", "property": "Bader charges", "method": {"name": "r²SCAN, with Bader's analysis of the density", "program": "our DFT code", "known_error": "In our tests on over 100 crystals, our DFT code's and VASP's mean charges of an element differed by 0.01 e in the median, and by about 0.3 e at most, in perchlorates, where our DFT code's match a calculation with all the electrons."}, "notes": ["A Bader charge is not an oxidation state: in a salt it's usually smaller, and in an alloy it also counts how the atoms share the space.", "Our own script averages the atoms' charges, and gives any maximum of the density on a bond between two like atoms of a non-metal or metalloid to those atoms.", "The values leave out spin–orbit coupling.", "The remaining notes are on the crystal's structure and ground state.", "The gap in r²SCAN is typically 20 to 30% too narrow, by our tests."], "values": {"mean_charges_e": {"Sc": 2.11, "Ga": 1.94, "Ac": 2.37, "O": -1.39}, "mean_basin_volumes_Å3": {"Sc": 8.3, "Ga": 7.4, "Ac": 24.9, "O": 15.3}}, "structure": {"cell": {"a": 5.229, "c": 17.776}, "sites": [["Sc", "3a", 0, 0, 0], ["Ga", "6c", 0, 0, 0.3189], ["Ac", "3b", 0, 0, 0.5], ["O", "18f", 0.0103, 0.3249, 0.3938]], "relaxed_in": "r²SCAN", "starting_structure": "a calculated one from the Alexandria database"}, "ground_state": {"method": "r²SCAN", "program": "our DFT code", "energy_above_hull_meV_per_atom": 98, "magnetic_order": "none"}, "run_times": {"this_property": ["Our DFT code, r²SCAN single point with Bader charges (10 atoms, 245 k-points): 8 s on 4 vCPUs (AMD EPYC)."]}}